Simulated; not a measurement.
{"formula": "K2Ag2US4", "space_group": "C2/m", "property": "magnetic ground state among collinear orders", "method": {"name": "r²SCAN", "program": "dft", "known_error": "On compounds of Ce, Yb and the actinides in our tests, it told rightly whether a magnet has a net moment or is an antiferromagnet in 29 of 41, and gave moments to 30 of 43 that have no magnetic order."}, "notes": ["The moments are spins alone, and a site's is that within a sphere whose radius is about 0.4 of its atom's shortest bond.", "A label such as S1 counts that element's sites, in the structure's order.", "The values with spin–orbit coupling rest on a further run, with no atom moved and the spins started along c. All the others leave it out. A small change in an actinide's spin doesn't show that the coupling matters little.", "A partly filled 5f shell has several states in r²SCAN, and a calculation can end in one that is up to 0.1 eV per atom above the lowest, with another gap and another ranking of the magnetic orders.", "The moments on uranium are the spins alone, without the orbital moment, which opposes the spin and is usually as large or larger. The real moments on uranium, and their order, may be quite different, or they may vanish.", "r²SCAN puts the filled 5f levels of uranium too high and the empty ones too low, so the real gap may be much wider than r²SCAN's.", "With spin–orbit coupling a gap in r²SCAN is usually too narrow, so it needn't be nearer the real one than the gap without."], "caution": "Some of these results are doubtful; see the notes after them.", "structure": {"cell": {"a": 14.337, "b": 4.156, "c": 9.178, "beta": 127.07}, "sites": [["K", "4i", 0.3671, 0, 0.2857], ["Ag", "4i", 0.3131, 0, 0.6283], ["U", "2a", 0, 0, 0], ["S", "4i", 0.0739, 0, 0.3569], ["S", "4i", 0.3526, 0, 0.9349]], "relaxed_in": "r²SCAN", "starting_structure": "a calculated one, made by putting other elements into a structure from the Materials Project or the Crystallography Open Database and relaxing it with the learned potential PET-OMat"}, "values": {"magnetic_order": "ferromagnetic", "kind_of_order_is_decided_in_this_method": false, "net_moment_μB_per_formula_unit": 2.0, "magnetisation_T": 0.11, "site_moments_μB": {"U": 1.96, "S1": -0.04, "S2": -0.04}, "with_spin_orbit": {"sizes_of_spin_moments_μB": {"U": 1.85}, "net_spin_moment_μB_per_formula_unit": 1.91}, "without_it_on_the_same_k_points": {"sizes_of_spin_moments_μB": {"U": 1.96}, "net_spin_moment_μB_per_formula_unit": 2.0}, "list_of_orders": [{"order": "spins opposed in all of the U–U pairs at 4.16 Å, half at 7.46 Å and half at 7.79 Å", "energy_meV_per_magnetic_atom": -28}, {"order": "spins opposed in none of the U–U pairs at 4.16 Å, all at 7.46 Å and all at 7.79 Å", "energy_meV_per_magnetic_atom": -0.9}, {"order": "parallel spins", "energy_meV_per_magnetic_atom": 0}, {"order": "spins opposed in none of the U–U pairs at 4.16 Å, none at 7.46 Å and all at 7.79 Å", "energy_meV_per_magnetic_atom": 1.6}]}, "ground_state": {"method": "r²SCAN", "program": "dft", "energy_above_hull_meV_per_atom": 0}, "notes_on_the_results": {"notes": ["By their coarse meshes of k-points, the list's energies can be several meV off.", "The magnetic order is undecided, since the states that were compared may fill their orbitals differently. The values are for the one that ends lowest.", "This is the lowest state found from six collinear starts. The list's distances and energies, per U, are from rougher runs with fewer k-points, on the structure relaxed from parallel spins. With the two compared states relaxed and with the full k-points, the best other state lies 13.7 meV per U higher. The list leaves out further states, from +1.7 up. In the list, the state at +1.6 is a metal.", "The rougher runs and the final ones disagree by far more than their k-points explain, so they probably reached different fillings of the orbitals. So the differences from parallel spins in the list aren't couplings of the spins, and the order is in doubt."]}}